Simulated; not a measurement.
{"formula": "Tl3PS4", "space_group": "Pnma", "property": "relaxed structure and ground state", "method": {"name": "revPBE", "program": "dft", "in_general": "The crystal is relaxed with density functional theory in a plane-wave PAW code, using revPBE, a GGA functional, with spin. DFT starts from a learned potential's guess (PET-MAD or PET-OMat) where that lies near the starting structure, and from the starting structure too where the guess goes far. A few collinear magnetic orders are tried wherever a moment survives, and the relaxation keeps the starting symmetry unless such an order lowers it. All this is at 0 K, for perfectly ordered crystals, without zero-point energy, spin–orbit coupling, a Hubbard U or long-range dispersion forces.", "caveats": ["Spin–orbit coupling, which is left out, may narrow this gap. In our tests on 202 insulators with thallium, pooled over methods from PBE and r²SCAN to hybrids and G₀W₀, it took 0.15 eV off the gap in the median, and up to 1.0."]}, "structure": {"cell": {"a": 9.539, "b": 12.149, "c": 9.527}, "sites": [["Tl", "4c", 0.0578, 0.25, 0.123], ["Tl", "8d", 0.0834, 0.5737, 0.2993], ["P", "4c", 0.2034, 0.25, 0.532], ["S", "4c", 0.0023, 0.25, 0.4527], ["S", "4c", 0.1839, 0.25, 0.7516], ["S", "8d", 0.1883, 0.6105, 0.9717]], "relaxed_in": "revPBE", "starting_structure": "a measured one from the Crystallography Open Database", "before_relaxation": {"space_group": "Pnma", "cell": {"a": 8.733, "b": 10.849, "c": 8.959}, "sites": [["Tl", "4c", 0.1219, 0.25, 0.1115], ["Tl", "8d", 0.0551, 0.5488, 0.3029], ["P", "4c", 0.224, 0.25, 0.527], ["S", "4c", 0.011, 0.25, 0.438], ["S", "4c", 0.202, 0.25, 0.755], ["S", "8d", 0.16, 0.5964, 0.965]]}}, "values": {"volume_Å3_per_atom": 34.5, "density_g_per_cm3": 4.65, "formation_energy_eV_per_atom": -0.433, "band_gap_eV": 2.5, "least_direct_gap_eV": 2.5, "magnetic_order": "none"}, "measured": ["Measured at an unlisted temperature: a = 8.733 Å, b = 10.849 Å and c = 8.959 Å (Bulletin de la Societe Chimique de France, page 429, 1981; COD 1530880). The relaxed volume is 30.1% larger. In the measured cell, the relaxed fractional coordinates put the farthest atom 0.57 Å from its measured place. One P atom's 4 nearest S in the measured crystal lie at a mean of 2.03 Å, and in the relaxed one the same atoms lie at a mean of 2.07 Å. Either the calculation or the measurement may be at fault, since published coordinates are often much less sure than the cell."], "notes_on_the_results": {"notes": ["Relaxed Tl₃PS₄: space group Pnma, 32 atoms in the primitive cell, 34.50 Å³ per atom, 4.65 g/cm³", "Neighbours: Tl1 has 3 S (2 at 3.03 and 1 at 3.19 Å) [TlS₃, with angles of 68 and 99°; 1 more S at 3.74 Å]. Tl2 has 5 S at 3.12 to 3.53 Å. P has 4 S (1 at 2.06, 2 at 2.07 and 1 at 2.10 Å). S1 has 1 P at 2.06 Å and 3 Tl (1 at 3.19 and 2 at 3.29 Å). S2 has 1 P at 2.10 Å and 4 Tl (2 at 3.12 and 2 at 3.36 Å). S3 has 1 P at 2.07 Å and 3 Tl (1 at 3.03, 1 at 3.31 and 1 at 3.53 Å). The shortest Tl–P distance is 3.69 Å.", "The strongest bonds, judged by their lengths, form a three-dimensional network, which would be layers without the Tl–S bonds of 3.53 Å or more.", "DFT ends in this structure from a learned potential's guess, which lay near the starting structure.", "Formation energy: −0.433 eV per atom, from hcp Tl (space group P6_3/mmc), black P (space group Cmce; measured enthalpies usually start from red P or else from white P, which lies higher) and orthorhombic S₈ (space group Fddd).", "Magnetism: no moments survive from a start with parallel spins.", "Band gap (revPBE): 2.50 eV, direct, at Γ. Spin–orbit coupling, which is left out, may narrow this gap. In our tests on 202 insulators with thallium, pooled over methods from PBE and r²SCAN to hybrids and G₀W₀, it took 0.15 eV off the gap in the median, and up to 1.0."]}, "run_times": {"this_calculation": ["The learned potential PET-MAD, first guess at the structure, which DFT may not use (32 atoms): 10 s on 4 vCPUs (Intel Xeon).", "revPBE single point (32 atoms, 3×3×3 k-mesh, spin-polarised): 13 s on 16 vCPUs (AMD EPYC).", "revPBE relaxation, 3 runs (32 atoms): from 10 s (8 k-points, 2 steps) to 85 s (3×3×3 k-mesh, 11 steps) on 16 vCPUs, summing to 1.8 min.", "revPBE single point with band energies, 2 runs (32 atoms, 8 k-points): 18 s (bands at 46 k-points) and 21 s (bands at 18 k-points) on 16 vCPUs.", "Together these used 43 vCPU-minutes."]}}